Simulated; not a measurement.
{"formula": "Y8BTe3Se3", "space_group": "R-3m", "property": "optical response and colour of a metal", "method": {"name": "r²SCAN+rVV10", "program": "dft", "known_error": "In our tests on 21 metals, its reflectance near 633 nm missed the measured one by 4 percentage points in the median, but by 19 to 28 in copper, TiN and AuAl₂, and in an earlier test by 38 in VN."}, "notes": ["The spectrum is that of independent particles, without local fields or spin–orbit coupling. The free electrons' damping isn't calculated, but taken as 0.1 eV. The transitions between bands are smeared by 0.1 eV, and their lifetimes, which would smooth peaks and dips, are left out.", "A reflectance is a flat surface's at normal incidence, and the colour is that of its mirror reflection in daylight. They and ε are means over polarisations. The film is free-standing and has that mean ε, and the sunlight is AM1.5G. The sphere is far smaller than the wavelength, and a value for a range is a mean over photon energy. The dip is the lowest clear local minimum from 390 to 750 nm, and its place is only rough.", "The lowest plasmon is taken as the first energy at which ε₁ rises through zero with an ε₂ under 2, or under 5 if that zero is sharp. The strongest peak of energy loss can lie far higher. Over 8 eV ε₁ often grazes zero, so the plasmon can be many eV wide, and another zero could have counted. Its energy hasn't been tested against measurement."], "values": {"unscreened_plasma_energy_of_free_electrons_eV": 2.33, "least_unscreened_plasma_energy_over_polarisations_eV": 1.78, "polarisation_of_plasmon_and_onset": "across c", "lowest_plasmon_eV": 15.66, "interband_onset_eV": null, "reflectance_percent": {"450 nm": 25, "550 nm": 29, "633 nm": 38, "650 nm": 40}, "permittivity_at_633_nm": {"ε1": -0.35, "ε2": 7.6}, "dip_in_reflectance": {"wavelength_nm": 400, "reflectance_percent": 22}, "interband_ε2": {"0.5 eV": 23, "0.75 eV": 18, "1 eV": 13, "1.25 eV": 12, "1.5 eV": 12, "2 eV": 7.0, "3 eV": 4.8, "5 eV": 6.9}, "plasmonic_quality_−ε1/ε2_at_633_nm": 0.05, "colour_CIELAB": {"L*": 62, "a*": 4, "b*": 7, "C*": 8}, "sunlight_absorbed_by_an_opaque_piece_percent": 58, "daylight_through_a_10_nm_film_percent": 54, "width_of_hyperbolic_range_eV": 0.0, "absorption_of_a_small_sphere_in_water_um2_per_um3": {"400 to 700 nm": 23, "700 to 1350 nm": 11}, "mean_interband_ε2_from_800_to_2500_nm": 15}, "structure": {"cell": {"a": 8.212, "c": 21.075}, "sites": [["Y", "6c", 0, 0, 0.261], ["Y", "18h", 0.1513, 0.8487, 0.0683], ["B", "3a", 0, 0, 0], ["Te", "9d", 0.5, 0, 0.5], ["Se", "9e", 0.5, 0, 0]], "relaxed_in": "r²SCAN+rVV10", "starting_structure": "a calculated one from the Alexandria database"}, "ground_state": {"method": "r²SCAN+rVV10", "program": "dft", "energy_above_hull_meV_per_atom": 79, "magnetic_order": "none"}, "notes_on_the_results": {"notes": ["The free electrons' plasma energy is 2.33 eV (2.6 across c and 1.8 along c). The plasmon is given for light polarised across c, where the crystal conducts best. That polarisation's ε₁ first rises through zero at 2.00 eV, but with an ε₂ of 4.9 that is too damped to count as a plasmon. With such a loss a zero counts only if its width is under a fifth of its energy, and this one's width is 0.97 eV. The lowest zero that is sharp, or has little loss, is the plasmon at 15.66 eV.", "Up to 8 eV, the mean ε₂ of the transitions between bands has a local peak of 7.3 at 6.4 eV. For light polarised across c, the ε₂ of the transitions between bands is already over 1 at 0.3 eV, the lowest energy that is looked at, so no onset is given. A clear window, in which it stays under 1 just above the plasmon, is looked for only where the plasmon lies under 5 eV.", "At 633 nm, by axis, ε is −0.44 + 5.2i across c and −0.16 + 12i along c. Depending on the polarisation, it reflects 34% across c and 46% along c, a contrast of 12 points.", "Between 0.5 and 5 eV, a small sphere of it in water absorbs with its most prominent peak at 1.96 eV, where its cross-section for each volume is 25 μm² per μm³ and ε is −0.43 + 5.2i for the polarisation that absorbs most. By 5 eV that cross-section has risen further, to 42. The sphere's plasmon needs ε₁ near −3.5 and a small ε₂.", "From 0.76 eV to 1.87 eV, ε₁ is negative for one polarisation and positive for another, and that is the widest of several such stretches. But to count as hyperbolic it has to be larger in size than ε₂ in both, and no such range is 0.05 eV wide. Within that stretch it comes nearest at 0.89 eV, where ε is −11 + 20i across c and 4.9 + 8.3i along c."]}, "run_times": {"this_property": ["r²SCAN+rVV10 single point with independent-particle optics (15 atoms, 162 k-points, 81-point k-mesh for the optics, 246 bands, k·p interpolation between the k-points): 31 s on 16 vCPUs (AMD EPYC)."]}}